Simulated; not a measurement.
{"formula": "In3PS3", "space_group": "Pmn2_1", "property": "surface energy and band edges", "of": {"face": "(0 1 0)", "termination": "InS, with S at 1.86 Å, InS at 3.74 Å and InP at 5.88 Å beneath it as cut"}, "method": {"name": "r²SCAN+rVV10 on a slab, with HSE06 for the band edges that are marked so", "program": "dft", "known_error": "In our tests on ten faces, ionisation energies were on average 0.4 eV off in HSE06 and 0.8 in r²SCAN, and up to 1.1 and 1.7 too low (MgO), and seven faces' affinities 0.3 and 0.4 eV off on average, and up to 0.9 and 1.2; the surface energy is untested."}, "notes": ["The band edges are the crystal's own, and leave out the face's states in the gap.", "The cut breaks 8.7 In–S (2.51 Å) bonds per nm², for the two new faces together.", "The slab is bare and stoichiometric. A learned potential (PET-OMat) chose its cut and starting positions, from which r²SCAN+rVV10 relaxed it, with its middle held. A reconstruction may have been missed.", "The remaining notes are on the crystal's structure and ground state.", "The gap in r²SCAN+rVV10 is typically 20 to 30% too narrow, by our tests."], "values": {"surface_energy_J_per_m2": 0.71, "ionisation_energy_eV": 6.53, "electron_affinity_eV": 5.38, "ionisation_energy_hse06_eV": 7.0, "electron_affinity_hse06_eV": 5.22, "gap_at_face_eV": 0.93, "filled_surface_states_above_valence_top_eV": 0.23, "tensile_surface_stress_averaged_over_directions_N_per_m": 0.4, "outer_atoms_move_out_from_slab_middle_A": {"In": -0.2, "S": 0.71}}, "structure": {"cell": {"a": 4.019, "b": 16.034, "c": 5.698}, "sites": [["In", "2a", 0, 0.066, 0], ["In", "2a", 0, 0.5662, 0.013], ["In", "2a", 0, 0.7998, 0.0094], ["P", "2a", 0, 0.9324, 0.764], ["S", "2a", 0, 0.2002, 0.7792], ["S", "2a", 0, 0.4331, 0.7818], ["S", "2a", 0, 0.6824, 0.7483]], "relaxed_in": "r²SCAN+rVV10", "starting_structure": "a calculated one, made by putting other elements into a structure from the Materials Project or the Crystallography Open Database and relaxing it with the learned potential PET-OMat", "slab": {"atoms": 28, "thickness_A": 32.1, "surface_cell": {"a": 4.02, "b": 5.7, "gamma": 90.0}}}, "ground_state": {"method": "r²SCAN+rVV10", "program": "dft", "energy_above_hull_meV_per_atom": 59, "magnetic_order": "none"}, "run_times": {"this_property": ["The learned potential PET-OMat, first guess at the structure, which DFT may not use (14 atoms): 8 s on 4 vCPUs (AMD EPYC).", "The learned potential PET-OMat, screening and relaxations of candidate slabs, 3 runs (at most 128 atoms): from 41 s (1 face) to 7.8 min (14 faces) on 16 vCPUs (AMD EPYC), summing to 11 min.", "r²SCAN+rVV10 relaxation in a fixed cell (42 atoms, 3 k-points, cell with vacuum, 6 steps): 49 s on 4 vCPUs (AMD EPYC 9R45).", "r²SCAN+rVV10 single point, 9 runs: from 12 s (14 atoms, 48 k-points) to 4.1 min (56 atoms, 8 k-points, cell with vacuum) on 4 vCPUs, summing to 12 min.", "r²SCAN+rVV10 single point, 4 runs (cell with vacuum): from 14 s (28 atoms, 20 k-points) to 2.9 min (84 atoms, 28 k-points) on 16 vCPUs, summing to 6.0 min.", "r²SCAN+rVV10 relaxation in a fixed cell, 3 runs (cell with vacuum): from 15 s (28 atoms, 12 k-points, 4 steps) to 2.7 min (84 atoms, 6 k-points, 10 steps) on 16 vCPUs (AMD EPYC), summing to 3.9 min.", "r²SCAN+rVV10 relaxation in a fixed cell, 2 runs (cell with vacuum): 53 s (14 atoms, 12 k-points, 4 steps) and 4.3 min (56 atoms, 2 k-points, 8 steps) on 4 vCPUs (Intel Xeon).", "r²SCAN+rVV10 single point with band energies, 3 runs (cell with vacuum): from 41 s (28 atoms, 20 k-points, bands at 33 k-points) to 2.7 min (84 atoms, 8 k-points, bands at 17 k-points) on 16 vCPUs (AMD EPYC), summing to 5.3 min.", "r²SCAN+rVV10 single point with band energies, 2 runs (14 atoms, bands at 1 k-point): 10 s (64 k-points) and 10 s (18 k-points) on 4 vCPUs.", "r²SCAN+rVV10 single point (14 atoms, 40 k-points): 10 s on 4 vCPUs (AMD EPYC 9R45).", "HSE06 single point with band energies (14 atoms, 64 k-points, bands at 1 k-point): 25 s on 32 vCPUs (AMD EPYC).", "HSE06 single point (14 atoms, 9 k-points, cell with vacuum): 16 s on 16 vCPUs (Intel Xeon).", "Together these used 8.4 vCPU-hours.", "These runs were for 3 cuts of its faces together."]}}